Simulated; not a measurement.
{"formula": "BiIn3Te2", "space_group": "I4/mmm", "property": "orbital make-up of the electronic states", "method": {"name": "r²SCAN+rVV10, with Löwdin's projections of the states", "program": "our DFT code", "known_error": "In our tests on 61 crystals, our DFT code and VASP agreed within 0.05 eV on a centre and 1 point on a share nine times in ten, but another choice of orbitals often changes a share by 10 to 60% of itself, and typically moves a centre by 0.1 eV, or by 0.3 for an early metal's d and 0.7 for a metal's p."}, "notes": ["Our DFT code projects the states on free atoms' orbitals, made orthogonal by Löwdin's method, and our own script averages over energy, so counts and shares are approximate.", "A shell's centre is the mean energy of the middle 80% of its filled states, over all its element's atoms, and its marks are the means around their 10% and 90% points. Its count includes its share of the bonds, so a formally empty shell has one too.", "Energies are from the Fermi level, and states are counted down to −17 eV. A shell may have gaps between its marks, so its centre is a mean and needn't be a level. Weight in a distant band can pull a mark far out, and the centre too.", "Densities of states are of both spins, and are converged to about 5%, except beside narrow peaks and in dips. Those at the Fermi level are averaged over about 0.1 eV, so beside a steep edge they take in its tail.", "The rest of the states lies in shells that aren't named, such as most elements' outer s, or in no orbital, as between the atoms.", "These states are calculated without spin–orbit coupling, which would split Bi 6p, In 5p and Te 5p."], "structure": {"cell": {"a": 4.398, "c": 18.487}, "sites": [["Bi", "2a", 0, 0, 0], ["In", "2b", 0, 0, 0.5], ["In", "4e", 0, 0, 0.1661], ["Te", "4e", 0, 0, 0.3294]], "relaxed_in": "r²SCAN+rVV10", "starting_structure": "a calculated one from the Alexandria database"}, "values": {"filled_shells": {"Bi 6s": {"electrons_per_atom": 1.7, "centre_eV": -10.86, "lower_mark_eV": -12.0, "upper_mark_eV": -6.5}, "Bi 6p": {"electrons_per_atom": 3.3, "centre_eV": -2.67, "lower_mark_eV": -6.0, "upper_mark_eV": -0.6}, "In 5s": {"electrons_per_atom": 1.4, "centre_eV": -4.95, "lower_mark_eV": -8.4, "upper_mark_eV": -1.0}, "In 5p": {"electrons_per_atom": 1.6, "centre_eV": null, "lower_mark_eV": null, "upper_mark_eV": -1.0}, "Te 5s": {"electrons_per_atom": 1.7, "centre_eV": -11.55, "lower_mark_eV": -12.5, "upper_mark_eV": -7.5}, "Te 5p": {"electrons_per_atom": 4.3, "centre_eV": -3.18, "lower_mark_eV": -6.1, "upper_mark_eV": -1.2}}, "states_at_the_fermi_level_per_eV_per_atom": 0.33, "mean_states_per_eV_per_atom_in_ranges_from_the_fermi_level": {"−1.5 to 0 eV": 0.42, "−0.3 to 0 eV": 0.32, "0 to 0.3 eV": 0.38, "0 to 1.5 eV": 0.39}, "shares_at_the_fermi_level_percent": {"In 5s": 28, "In 5p": 24, "Te 5p": 22, "Bi 6p": 21, "Te 5s": 2, "Bi 6s": 1, "the rest": 2}, "states_at_the_fermi_level_per_eV_per_atom_of_its_element": {"Bi 6s": 0.017, "Bi 6p": 0.42, "In 5s": 0.19, "In 5p": 0.16, "Te 5s": 0.019, "Te 5p": 0.22}}, "ground_state": {"method": "r²SCAN+rVV10", "program": "our DFT code", "energy_above_hull_meV_per_atom": 30, "magnetic_order": "none"}, "notes_on_the_results": {"notes": ["Part of In 5p lies far down, among the s bands, which pull its lower mark down to −11.7 eV, and can pull its centre too, which comes out at −4.53 eV, so neither is given as a value.", "Within 1.5 eV of the Fermi level the density of states, per eV and atom and averaged over about 0.1 eV, is highest (0.61) at the lower end of that range. Within 1.5 eV of the Fermi level it is lowest (0.30) at −0.35 eV."]}, "run_times": {"this_property": ["Our DFT code, r²SCAN+rVV10 single point with density of states (6 atoms, 8×8×8 k-mesh, 15×15×15 k-mesh for the density of states): 14 s on 16 vCPUs (AMD EPYC)."]}}